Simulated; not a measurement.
{"formula": "CaCu2In9", "space_group": "I4_1/amd", "property": "electric field gradients and quadrupole couplings", "method": {"name": "r²SCAN", "program": "dft", "known_error": "In our tests on 74 crystals, 83 quadrupole couplings of various elements lay typically 10% from the measured ones, and within 25% four times in five, though small ones can be far off."}, "notes": ["The gradients are for atoms at rest. Vzz is the tensor's principal value of largest size. A coupling is the size of eQVzz/h, for the isotope's tabulated quadrupole moment Q (Stone, IAEA, INDC(NDS)-0833, 2021). A site's number counts its element's sites in the structure's order.", "Spin–orbit coupling is left out, which can move the gradients at and beside In. In our tests it moved some heavy elements' by next to nothing, and Bi's in Bi₂Se₃ by over half.", "At Ca, In1 and In2, a coarser mesh of k-points may change the gradient by up to a quarter, or by 0.04 × 10²¹ V/m² where it is small."], "caution": "Some of these results are doubtful; see the notes after them.", "values": {"sites": {"Ca": {"Vzz_1e21_V_per_m2": 0.26, "asymmetry": 0.0, "isotope": "43Ca", "quadrupole_coupling_size_MHz": 0.255, "highest_NQR_line_MHz": 0.055}, "Cu": {"Vzz_1e21_V_per_m2": -2.21, "asymmetry": 0.85, "Vzz_axis": "at right angles to c", "isotope": "63Cu", "quadrupole_coupling_size_MHz": 11.8, "highest_NQR_line_MHz": 6.56}, "In1": {"Vzz_1e21_V_per_m2": 5.47, "asymmetry": 0.0, "isotope": "115In", "quadrupole_coupling_size_MHz": 102, "highest_NQR_line_MHz": 17.0}, "In2": {"Vzz_1e21_V_per_m2": 8.26, "asymmetry": 0.99, "isotope": "115In", "quadrupole_coupling_size_MHz": 154, "highest_NQR_line_MHz": 23.5}}}, "structure": {"origin_choice": 2, "cell": {"a": 11.253, "c": 9.218}, "sites": [["Ca", "4a", 0, 0.75, 0.125], ["Cu", "8d", 0, 0, 0.5], ["In", "4b", 0, 0.25, 0.375], ["In", "32i", 0.1284, 0.0668, 0.1528]], "relaxed_in": "r²SCAN", "starting_structure": "a guess, made by putting other elements into a known structure and scaling its cell"}, "ground_state": {"method": "r²SCAN", "program": "dft", "energy_above_hull_meV_per_atom": 138, "magnetic_order": "none"}, "notes_on_the_results": {"notes": ["By Löwdin's projections, Cu's d orbitals hold 9.76 electrons, and dxy + dx²−y² − (dxz + dyz)/2 − dz² is +0.04, with z along the axis of Vzz. These counts move charge from anions to cations, so they compare only between sites with like neighbours, and to about 0.03 electron. A positive imbalance makes Vzz more positive, but uneven p orbitals, which aren't counted, often outweigh it.", "Where the asymmetry is near 1, Vzz's sign and axis say little.", "The remaining notes are on the crystal's structure and ground state.", "The crystal's relaxation moved far from the starting structure."]}, "run_times": {"this_property": ["r²SCAN single point with electric field gradients, 2 runs (24 atoms): 31 s (7×7×7 k-mesh) and 32 s (192 k-points) on 16 vCPUs (Intel Xeon).", "r²SCAN single point (24 atoms, 192 k-points): 62 s on 16 vCPUs (Intel Xeon).", "Together these used 33 vCPU-minutes."]}}